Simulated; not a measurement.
{"formula": "Mg2Ga9Sn", "space_group": "P4/mmm", "property": "Bader charges", "method": {"name": "r²SCAN, with Bader's analysis of the density", "program": "our DFT code", "known_error": "In our tests on over 100 crystals, our DFT code's and VASP's mean charges of an element differed by 0.01 e in the median, and by about 0.3 e at most, in perchlorates, where our DFT code's match a calculation with all the electrons."}, "notes": ["Sites are numbered by element in the order of the structure's list, and are given only where an element's atoms differ by 0.05 e or more.", "A Bader charge is not an oxidation state: in a salt it's usually smaller, and in an alloy it also counts how the atoms share the space.", "Our own script averages the atoms' charges, and gives any maximum of the density on a bond between two like atoms of a non-metal or metalloid to those atoms.", "Electrons between the atoms, as in an electride, count as an atom's unless the density has a maximum there.", "The values leave out spin–orbit coupling.", "The remaining notes are on the crystal's structure and ground state.", "r²SCAN puts grey tin, the reference for Sn, about 0.1 eV per atom too far below white tin, the metal (against the real difference in Mehl et al., arXiv:2010.07168). So a metal's formation energy can be about 0.1 eV too high for each Sn atom, as our fit to measured intermetallics also finds, with a wide scatter. That changes its energy above the hull only where elemental Sn is a competing phase."], "values": {"mean_charges_e": {"Mg": 1.57, "Ga": -0.36, "Sn": 0.09}, "charges_of_unlike_sites_e": {"Ga1": -0.02, "Ga2": -0.56, "Ga3": -0.51, "Ga4": -0.27}, "mean_basin_volumes_Å3": {"Mg": 6.3, "Ga": 21.0, "Sn": 23.2}}, "structure": {"cell": {"a": 4.183, "c": 12.85}, "sites": [["Mg", "2g", 0, 0, 0.3422], ["Ga", "1c", 0.5, 0.5, 0], ["Ga", "2e", 0, 0.5, 0.5], ["Ga", "2h", 0.5, 0.5, 0.3397], ["Ga", "4i", 0, 0.5, 0.1801], ["Sn", "1a", 0, 0, 0]], "relaxed_in": "r²SCAN", "starting_structure": "a calculated one from the Alexandria database"}, "ground_state": {"method": "r²SCAN", "program": "our DFT code", "energy_above_hull_meV_per_atom": 126, "magnetic_order": "none"}, "run_times": {"this_property": ["Our DFT code, r²SCAN single point with Bader charges (12 atoms, 392 k-points): 26 s on 4 vCPUs (AMD EPYC)."]}}